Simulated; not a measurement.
{"formula": "Ta3W(PO4)6", "space_group": "R3", "property": "lattice thermal conductivity", "of": {"temperature_K": 300}, "method": {"name": "the phonons' Boltzmann equation with three-phonon, four-phonon and isotope scattering but none by spins, and wave-like tunnelling between branches, on forces from r²SCAN+U", "program": "The DFT code, and phono3py 4.13, with our own scripts for the force constants, the four-phonon rates and the isotopes' scattering", "known_error": "In our test of r²SCAN near 300 K on 44 crystals that are bonded in three dimensions, it lay typically 13% above single crystals' measured values and 50% above polycrystals', and one in ten was off by a factor of 2. None of those was a metal or a magnet, or held hydrogen. Our first tests had four-phonon rates from the quartic constants alone. With this record's method, on r²SCAN's or r²SCAN+rVV10's forces from the DFT code, 68 crystals' conductivities near 300 K lay a median of 12% above their measured values, and missed them by a factor of 1.3 on average. Most of those have no molecular ion."}, "notes": ["The crystal is taken as perfectly ordered, and any mixing of its elements on one kind of site, as in a solid solution, would usually lower the conductivity, and greatly if their masses differ widely.", "The conductivity is a mean over directions, for the perfect lattice as it is at 0 K, whether or not that survives to this temperature.", "The force constants were fitted to the forces in 92 randomly displaced supercells, with Born charges found by perturbation theory with PBEsol+U, on the crystal as relaxed in that, with a U of 6.2 eV on W.", "The forces are those of the ferromagnetic state that was calculated, at 0 K. Heat that the spins carry is left out, and so is their scattering of phonons. That scattering would lower the lattice's part, above all where the spins are disordered. In our test at 300 K, MnF₂, MnO and MnTe, and NiO and Fe₂O₃ with a U, came out at 0.7 to 1.4 times their measured conductivities, but Cr₂O₃ at 3.4 times.", "The strongest bonds set the cubic forces' share, which says little of a loosely held atom.", "The carriers' medians are weighted by the heat that each mode carries, and that of the free path needn't be the product of the other two. These medians follow whichever modes still carry the heat, so more scattering can raise them.", "Branches are counted from the lowest at each wavevector.", "The phonons' mesh has 225 wavevectors, and a listed mode's share of the heat is that of all its equivalent wavevectors together. The modes nearest Γ also stand for the longer waves that the mesh misses, so their shares, and those of the lowest frequencies, depend on the mesh.", "Tunnelling between branches is in the conductivity, and is left out of the shares of the heat and of the medians.", "An element's sites are numbered in the order in which the structure lists them.", "The heat capacity and the diffusivity too are the vibrations' alone.", "Wavevectors q are in the reciprocal axes of the conventional cell.", "The values leave out spin–orbit coupling.", "The remaining notes are on the crystal's structure and ground state.", "The gap in r²SCAN+U may be too narrow, but a U on Mo or W can also open a gap in a crystal that is really a metal.", "The magnetic orders were compared without spin–orbit coupling, which is strong on W, and can change which is lowest.", "r²SCAN+U can choose the wrong magnetic order, or give one to a crystal that really has none."], "caution": "The crystal's structure or ground state is in some doubt; see the notes after the results.", "values": {"conductivity_W_per_m_K": 1.7, "conductivity_by_axis_W_per_m_K": {"a": 1.8, "b": 1.8, "c": 1.5}, "isotopically_pure_conductivity_W_per_m_K": 1.7, "conductivity_in_100_nm_grains_W_per_m_K": 1.4, "conductivity_by_axis_within_one_100_nm_grain_W_per_m_K": {"a": 1.5, "b": 1.5, "c": 1.3}, "frequency_below_which_heat_is_carried_in_100_nm_grains_cm-1": {"50%": 51, "90%": 147}, "percent_of_heat_by_the_lowest_three_branches_in_100_nm_grains": 61, "lattice_thermal_diffusivity_mm2_per_s": 0.93, "isochoric_heat_capacity_MJ_per_m3_K": 1.87, "heat_carriers": {"median_free_path_nm": null, "median_speed_km_per_s": 2.8, "median_lifetime_ps": null, "percent_of_heat_capacity_that_carries_half_the_heat": null}, "frequency_below_which_heat_is_carried_cm-1": {"50%": 41, "90%": 126}, "percent_of_heat_by_frequency_cm-1": {"0 to 25": 5, "25 to 50": 54, "50 to 75": 14, "75 to 100": 10, "100 to 125": 6, "125 to 150": 3, "150 to 175": 1, "175 to 200": 1, "200 to 225": 1, "over 225": 5}, "percent_of_heat_by_branch": {"1": 33, "2": 26, "3": 11, "4": 2, "5": 2, "6": 2, "7 to 102": 23}, "modes_that_carry_the_most_heat": [{"branch": 1, "at": "q = (1/5, 0, 0)", "equivalent_wavevectors": 6, "frequency_cm-1": 29, "speed_km_per_s": 3.6, "lifetime_ps": null, "percent_of_heat": null}, {"branch": 1, "at": "q = (0, 1/5, 1/3)", "equivalent_wavevectors": 6, "frequency_cm-1": 26, "speed_km_per_s": 3.1, "lifetime_ps": null, "percent_of_heat": null}, {"branch": 2, "at": "q = (1/5, 0, 0)", "equivalent_wavevectors": 6, "frequency_cm-1": 31, "speed_km_per_s": 3.5, "lifetime_ps": null, "percent_of_heat": null}, {"branch": 2, "at": "q = (0, 1/5, 1/3)", "equivalent_wavevectors": 6, "frequency_cm-1": 29, "speed_km_per_s": 2.8, "lifetime_ps": null, "percent_of_heat": null}, {"branch": 1, "at": "q = (1/5, 0, 1/3)", "equivalent_wavevectors": 6, "frequency_cm-1": 31, "speed_km_per_s": 3.5, "lifetime_ps": null, "percent_of_heat": null}, {"branch": 2, "at": "q = (1/5, 0, 1/3)", "equivalent_wavevectors": 6, "frequency_cm-1": 38, "speed_km_per_s": 3.5, "lifetime_ps": null, "percent_of_heat": null}, {"branch": 3, "at": "q = (1/5, 0, 0)", "equivalent_wavevectors": 6, "frequency_cm-1": 46, "speed_km_per_s": 4.6, "lifetime_ps": null, "percent_of_heat": null}, {"branch": 2, "at": "q = (0, 0, 1/3)", "equivalent_wavevectors": 2, "frequency_cm-1": 18, "speed_km_per_s": 3.8, "lifetime_ps": null, "percent_of_heat": null}], "heat_capacity_weighted_anharmonic_linewidth_percent_of_frequency": 2.3, "cubic_forces_at_classical_thermal_displacements_percent_of_harmonic": 13, "four_phonon_percent_of_heat_carrying_phonons_scattering": 4, "tunnelling_percent_of_conductivity": 23}, "structure": {"cell": {"a": 8.679, "c": 22.36}, "sites": [["Ta", "3a", 0, 0, 0], ["Ta", "3a", 0, 0, 0.2151], ["Ta", "3a", 0, 0, 0.4986], ["W", "3a", 0, 0, 0.7143], ["P", "9b", 0.0048, 0.7208, 0.1067], ["P", "9b", 0.0508, 0.3823, 0.2747], ["O", "9b", -0.004, 0.1867, 0.2622], ["O", "9b", 0.0213, 0.1949, 0.5513], ["O", "9b", 0.0509, 0.847, 0.0526], ["O", "9b", 0.0583, 0.8369, 0.7679], ["O", "9b", 0.1715, 0.444, 0.3277], ["O", "9b", 0.1494, 0.6604, 0.8299], ["O", "9b", 0.1762, 0.4576, 0.6185], ["O", "9b", 0.1611, 0.685, 0.1147]], "relaxed_in": "r²SCAN+U (U = 3 eV on W)", "starting_structure": "a guess, made by putting other elements into a known structure and scaling its cell"}, "ground_state": {"method": "r²SCAN+U", "program": "dft", "energy_above_hull_meV_per_atom": 0, "magnetic_order": "ferromagnetic", "kind_of_order_is_decided_in_this_method": false}, "notes_on_the_results": {"notes": ["The isotopes' scattering is by Tamura's formula, with each atom's density of modes from our own sum over 9,803 wavevectors, in place of phono3py's widths.", "The four-phonon rates are our own sum of the golden rule. Beside the quartic constants, their amplitude has the cubic ones in second order, which cancel much of the quartic term where stiff bonds swing.", "Resonances, which the three-phonon rates already count, are subtracted from the four-phonon ones, and a rate that then falls below zero is set to zero.", "The conductivity along c may not be converged, since the mesh of phonons has no more wavevectors along c than the coarser one that checks it.", "In a piezoelectric crystal single modes' lifetimes are sensitive to the dynamical quadrupoles, which are left out. So the listed modes have no lifetimes or shares of the heat, and only the speed is given for the carriers.", "The conductivity would be 4% higher without four-phonon scattering, and unchanged in the relaxation-time approximation.", "Our own correction for the longest sound waves, which phono3py's mesh samples poorly, gives 14% of the conductivity.", "The grains' walls are taken to scatter every phonon. The conductivity in grains includes 0.41 W/(m K) of tunnelling, which was calculated again with the walls' scattering added to the modes' widths. The values by axis within one grain include tunnelling.", "Tunnelling isn't calculated again for the mean values without four-phonon scattering and with one isotope of each element, but is held at 0.41 W/(m K).", "By the fitted force constants, the lowest optical mode at Γ is 65 cm⁻¹, with 78% of its kinetic energy on O (19% on O3 and 16% on O6) and 13% on Ta; and the lowest mode of the waves that double the cell, at q = (1/2, 0, 1/2), is 44 cm⁻¹, with 49% of its kinetic energy on O (12% on O6), 21% on W, 16% on Ta (12% on Ta1) and 14% on P. A mode can be low because its atoms are heavy, so these shares needn't show which atom is held most loosely.", "A separate calculation of its harmonic spectrum, by frozen waves, found no imaginary mode at its own wavevectors.", "The remaining notes are on the crystal's structure and ground state.", "The magnetic order is undecided, since the lowest states are too close to rank with confidence. The spins lie 8.7 Å or more apart and hardly couple, so they would be paramagnetic at all but the lowest temperatures."]}, "run_times": {"this_property": ["Drawing of randomly displaced supercells: 5 s on 4 vCPUs (AMD EPYC).", "r²SCAN+U single point, 96 runs (spin-polarised): from 19 s (102 atoms, 4 k-points) to 3.9 min (170 atoms, 4 k-points) on 16 vCPUs, summing to 2.4 h.", "PBEsol+U single point (34 atoms, 25 k-points, spin-polarised): 48 s on 4 vCPUs (Intel Xeon).", "PBEsol+U single point (34 atoms, 98 k-points, spin-polarised): 44 s on 16 vCPUs (Intel Xeon).", "PBEsol+U relaxation (34 atoms, 25 k-points, spin-polarised, 6 steps): 26 s on 16 vCPUs (Intel Xeon).", "PBEsol+U single point with band energies, 3 runs (34 atoms, 98 k-points, spin-polarised): from 38 s (bands at 44 k-points) to 88 s (bands at 34 k-points) on 16 vCPUs, summing to 3.2 min.", "PBEsol+U DFPT permittivity and Born charges with their ground state (34 atoms, 3×3×3 k-mesh, further k-points of its own for the field's response, spin-polarised): 83 s on 16 vCPUs (Intel Xeon).", "phono3py and our own script, phonon Boltzmann transport with three-phonon scattering and randomly sampled four-phonon processes, after a fit of force constants to given forces (34 atoms, 225 three-phonon q-points): 22 min on 16 vCPUs (AMD EPYC).", "Together these used 46 vCPU-hours."]}}